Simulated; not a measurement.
{"material": "amorphous Ti₅₃Nb₃₇La₁₀ oxide", "family": "optical oxide films and glasses", "design": {"base": "Ti", "second": "La", "second_percent": 10, "third": "Nb", "third_percent": 37, "fourth": null, "fourth_percent": 0}, "nominal_atomic_percent": {"La": 3.19, "Nb": 11.8, "O": 68.1, "Ti": 16.91}, "method": "One cell of this glass, which learned potentials quenched from the melt and DFT then relaxed. One cell's values scatter about the glass's. Springs kept the hot anions from pairing. So fast a quench leaves more disorder than a real glass has, and the composition may really crystallise or unmix. VASP then calculated the cells in r²SCAN+rVV10 at one k-point, without spin. A cell counts as relaxed if no force is over 0.15 eV/Å. A learned potential proposes how the ions follow a strain or a field, and directions in which it slides are pinned. That can leave one cell's modulus a fifth too high. The moduli are Voigt's averages, an upper bound. Neighbours are counted within 1.32 times the cation's usual distance to its three nearest anions, and their means are over the cations. The mean bond length averages each kind of bond's median. The formation energy is from the elements' crystals and molecules, whose runs had their own cutoff and k-meshes, with no correction. The electrons' responses are plain r²SCAN's. The spectrum is of independent electrons on a finer mesh, with the empty bands raised by HSE06's shift. Tauc's line is fitted where α is 30,000 to 200,000 per cm, and no gap is given where it ends well below the cells' lowest transitions. The index is at 633 nm, from ε∞ in a finite field, with that spectrum's dispersion.", "check_against_measurements": {"summary": "Against measurements on dense films and bulk glasses of oxides and oxynitrides, this method's mean error, and its root-mean-square error in a change, were: density 1% low and 5% (45 cases); Young's modulus 18% low and 21% (29 cases); index 1% high and 3% (34 cases); dielectric constant κ 3% low and 37% (76 cases); Tauc gap 13% low and 23% (31 cases, and 1 with no value). Over amorphous materials of all sorts, they were 1% high and 2% for 50 bond lengths, and 1% high and 13% for 53 coordination numbers. No formation energy or thermal conductivity was compared.", "properties": {"density": {"bar": "met", "least_change_taken_as_resolved": "12%"}, "Young's modulus": {"bar": "missed, with an error in a change of 21% (23% among films), against a bar of 11% and 64% for predicting no change", "least_change_taken_as_resolved": "26%"}, "refractive index": {"bar": "missed, with an error in a change of 4.1% among films, against a bar of 3.5% and 19% for predicting no change", "least_change_taken_as_resolved": "7%"}, "dielectric constant κ": {"bar": "missed, with an error in a change of 37% (45% among films), against a bar of 15% and 90% for predicting no change", "least_change_taken_as_resolved": "57%"}, "Tauc gap": {"bar": "missed, with an error in a change of 23%, against a bar of 9% and 39% for predicting no change", "least_change_taken_as_resolved": "26%"}, "mean bond length": {"bar": "missed, with an error in a change of 2.7% among films, against a bar of 2% and 22% for predicting no change", "least_change_taken_as_resolved": "4%"}, "mean coordination number": {"bar": "missed, with an error in a change of 13% (15% among films), against a bar of 10% and 69% for predicting no change", "least_change_taken_as_resolved": "17%"}}}, "atoms_in_the_cell": {"La": 3, "Nb": 11, "O": 66, "Ti": 17}, "density_g_per_cm3": 4.596, "youngs_modulus_gpa": 101.227, "mean_coordination": 5.903, "mean_bond_length_angstrom": 2.045, "formation_energy_ev_per_atom": -3.17, "bulk_modulus_gpa": 98.814, "shear_modulus_gpa": 38.076, "failures": [], "structure_from_the_learned_potential": {"cubic_cell_side_angstrom": 10.639, "positions_angstrom": {"La": [[2.978, 2.801, 7.264], [10.405, 2.707, 2.125], [6.935, 5.079, 1.94]], "Nb": [[3.044, 10.066, 6.591], [3.362, 4.179, 3.26], [7.939, 2.135, 8.627], [6.139, 8.127, 4.655], [9.843, 1.452, 5.663], [4.159, 0.634, 3.674], [10.174, 6.6, 1.929], [2.001, 0.476, 10.32], [8.815, 8.957, 7.292], [1.639, 4.55, 10.397], [0.896, 8.293, 9.574]], "O": [[7.796, 9.381, 0.966], [3.266, 7.374, 1.119], [2.751, 3.769, 1.14], [2.264, 2.238, 9.675], [7.487, 6.715, 4.243], [3.474, 2.242, 2.958], [4.733, 10.639, 7.573], [7.136, 9.369, 3.608], [7.574, 4.838, 6.297], [9.385, 1.624, 9.623], [2.239, 5.799, 6.5], [4.944, 2.268, 8.93], [0.138, 3.638, 0.06], [4.069, 0.771, 0.041], [2.141, 0.333, 7.846], [4.706, 5.075, 2.537], [5.557, 9.214, 9.815], [10.543, 6.545, 3.983], [3.297, 1.022, 5.399], [1.207, 4.125, 8.311], [2.634, 6.211, 3.778], [5.784, 2.32, 6.239], [5.782, 7.223, 0.699], [7.094, 0.909, 10.19], [4.88, 7.715, 3.458], [0.05, 7.962, 7.939], [3.195, 8.282, 7.293], [1.576, 6.393, 9.379], [1.052, 5.751, 1.264], [1.454, 0.93, 1.279], [9.631, 5.428, 8.743], [5.211, 7.025, 6.036], [8.402, 9.029, 9.183], [4.352, 6.659, 9.026], [0.279, 10.178, 9.869], [6.608, 3.868, 4.07], [1.693, 9.342, 5.318], [8.906, 2.452, 7.074], [7.86, 2.767, 2.028], [9.482, 8.355, 2.756], [6.844, 6.285, 9.214], [7.151, 9.183, 6.36], [9.274, 2.567, 4.211], [9.36, 4.994, 2.31], [4.045, 4.005, 5.015], [7.146, 3.856, 8.841], [7.666, 0.904, 5.139], [1.353, 3.993, 3.881], [8.313, 7.019, 7.055], [10.039, 10.555, 4.07], [1.286, 8.334, 2.804], [9.727, 10.492, 6.881], [10.37, 5.351, 6.107], [8.361, 6.775, 0.889], [9.351, 0.541, 1.496], [0.819, 2.079, 6.001], [5.003, 9.874, 5.15], [2.664, 9.143, 9.991], [5.5, 3.965, 0.226], [5.89, 1.136, 3.252], [7.082, 0.597, 7.855], [3.524, 9.819, 2.767], [4.923, 4.762, 7.374], [10.515, 7.817, 0.312], [3.516, 4.301, 9.42], [9.627, 8.202, 5.509]], "Ti": [[3.876, 6.61, 7.12], [5.461, 0.397, 9.288], [5.351, 4.908, 9.24], [3.059, 7.883, 2.771], [8.924, 6.423, 5.373], [7.299, 7.879, 10.571], [4.063, 2.744, 10.534], [5.895, 4.022, 5.822], [8.821, 0.008, 10.5], [7.384, 2.292, 3.65], [0.281, 8.921, 4.269], [4.323, 7.938, 10.344], [8.009, 5.43, 8.059], [0.583, 5.682, 7.802], [6.292, 0.36, 6.158], [1.234, 5.514, 4.799], [8.593, 9.84, 2.691]]}}, "structure_relaxed_by_dft": {"cubic_cell_side_angstrom": 10.613, "positions_angstrom": {"La": [[2.947, 2.801, 7.228], [10.405, 2.693, 2.158], [6.948, 5.071, 1.921]], "Nb": [[3.023, 10.009, 6.585], [3.338, 4.183, 3.229], [7.875, 2.13, 8.629], [6.105, 8.101, 4.631], [9.814, 1.452, 5.666], [4.084, 0.632, 3.673], [10.16, 6.612, 1.919], [1.999, 0.474, 10.254], [8.777, 8.933, 7.263], [1.638, 4.536, 10.37], [0.905, 8.265, 9.525]], "O": [[7.803, 9.384, 0.957], [3.248, 7.336, 1.114], [2.772, 3.763, 1.14], [2.301, 2.247, 9.624], [7.455, 6.695, 4.208], [3.406, 2.226, 2.959], [4.713, 0.042, 7.538], [7.063, 9.34, 3.557], [7.576, 4.852, 6.271], [9.368, 1.634, 9.583], [2.243, 5.79, 6.485], [5.034, 2.288, 8.925], [0.148, 3.611, 0.072], [4.076, 0.779, 0.02], [2.112, 0.281, 7.862], [4.708, 5.048, 2.533], [5.559, 9.187, 9.78], [10.478, 6.495, 3.98], [3.252, 1.017, 5.397], [1.205, 4.133, 8.308], [2.61, 6.175, 3.752], [5.836, 2.327, 6.201], [5.766, 7.217, 0.705], [7.105, 0.896, 10.144], [4.824, 7.679, 3.457], [0.037, 7.93, 7.887], [3.206, 8.258, 7.329], [1.593, 6.399, 9.347], [1.061, 5.751, 1.228], [1.458, 0.94, 1.242], [9.616, 5.459, 8.769], [5.207, 6.971, 6.023], [8.388, 8.996, 9.154], [4.361, 6.624, 9.02], [0.262, 10.163, 9.821], [6.609, 3.919, 4.057], [1.729, 9.256, 5.281], [8.844, 2.418, 7.067], [7.818, 2.71, 2.067], [9.417, 8.352, 2.776], [6.846, 6.302, 9.206], [7.11, 9.152, 6.306], [9.248, 2.61, 4.245], [9.364, 4.971, 2.274], [4.043, 3.977, 4.995], [7.151, 3.885, 8.823], [7.697, 0.85, 5.1], [1.327, 3.971, 3.882], [8.277, 7.015, 7.02], [10.052, 10.553, 4.055], [1.212, 8.237, 2.78], [9.732, 10.443, 6.843], [10.342, 5.336, 6.115], [8.353, 6.803, 0.911], [9.374, 0.542, 1.486], [0.816, 2.095, 6.028], [4.948, 9.83, 5.147], [2.652, 9.125, 9.979], [5.499, 3.979, 0.238], [5.825, 1.162, 3.372], [7.065, 0.556, 7.821], [3.46, 9.776, 2.74], [4.907, 4.744, 7.354], [10.505, 7.812, 0.305], [3.53, 4.284, 9.394], [9.579, 8.174, 5.482]], "Ti": [[3.878, 6.57, 7.116], [5.474, 0.378, 9.245], [5.354, 4.883, 9.224], [3.019, 7.868, 2.763], [8.875, 6.366, 5.342], [7.284, 7.884, 10.54], [4.073, 2.727, 10.497], [5.871, 4.04, 5.795], [8.881, 0.005, 10.453], [7.356, 2.307, 3.707], [0.254, 8.891, 4.265], [4.316, 7.911, 10.33], [8.004, 5.449, 8.052], [0.571, 5.696, 7.788], [6.271, 0.35, 6.115], [1.216, 5.494, 4.792], [8.546, 9.848, 2.683]]}}, "run_times": ["melt and quench on the learned potential PET-MAD-S 1.6 (with VASP's single points, to correct its pressure), 6 runs (97 to 104 atoms): 5,850 to 11,048 s each on 4 vCPUs (AMD EPYC, Intel Xeon).", "r²SCAN+rVV10 relaxation in VASP, 6 runs (97 to 104 atoms): 570 to 3,214 s each on 16 vCPUs (AMD EPYC, Intel Xeon).", "r²SCAN response to a field in VASP, 4 runs (97 to 103 atoms): 2,049 to 3,425 s each on 16 vCPUs (AMD EPYC, Intel Xeon).", "r²SCAN+rVV10 force constants in VASP, 4 runs (97 to 103 atoms): 931 to 1,347 s each on 16 vCPUs (AMD EPYC, Intel Xeon).", "r²SCAN+rVV10 elastic constants in VASP, 6 runs (97 to 104 atoms): 1,374 to 2,875 s each on 16 vCPUs (AMD EPYC).", "HSE06 levels in VASP, 4 runs (97 to 103 atoms): 336 to 572 s each on 16 vCPUs (AMD EPYC, Intel Xeon).", "r²SCAN optical spectrum in VASP, 4 runs (97 to 103 atoms): 899 to 1,443 s each on 16 vCPUs (AMD EPYC).", "r²SCAN response to a field in VASP (again, by damped steps, as the Born charges had missed their sum rule), 2 runs (100 to 103 atoms): 5,085 to 5,780 s each on 16 vCPUs (AMD EPYC)."]}